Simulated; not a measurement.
{"formula": "Sn4P3", "space_group": "R-3m", "property": "plasma frequency and Fermi velocity", "method": {"name": "r²SCAN", "program": "The DFT code and BoltzTraP2 26.3.1", "known_error": "In our tests on 28 metals, its plasma frequencies missed the measured ones by 13% in the median and were mostly too high, most of all in the magnets Fe and FeSn, at 1.7 and 2.6 times the measured."}, "notes": ["BoltzTraP2 interpolated the bands from 2475 irreducible k-points. The sums over the Fermi surface are at 300 K, without spin–orbit coupling. The plasma frequency is Drude's, unscreened. All electrons are taken to have one mean free path λ, which isn't calculated. Correlations that make electrons heavier are left out.", "The remaining notes are on the crystal's structure and ground state.", "r²SCAN puts grey tin, the reference for Sn, about 0.1 eV per atom too far below white tin, the metal (against the real difference in Mehl et al., arXiv:2010.07168). So a metal's formation energy can be about 0.1 eV too high for each Sn atom, as our fit to measured intermetallics also finds, with a wide scatter. That changes its energy above the hull only where elemental Sn is a competing phase."], "values": {"plasma_frequency_eV": 4.65, "rms_fermi_velocity_1e5_m_per_s": 8.58, "resistivity_times_mean_free_path_1e-16_ohm_m2": 20.7, "lowest_plasma_frequency_eV": 3.6, "highest_plasma_frequency_eV": 5.1, "resistivity_times_mean_free_path_along_best_axis_1e-16_ohm_m2": 17.7, "resistivity_times_mean_free_path_along_worst_axis_1e-16_ohm_m2": 31.6}, "structure": {"cell": {"a": 3.987, "c": 35.571}, "sites": [["Sn", "6c", 0, 0, 0.1334], ["Sn", "6c", 0, 0, 0.2898], ["P", "3a", 0, 0, 0], ["P", "6c", 0, 0, 0.4289]], "relaxed_in": "r²SCAN", "starting_structure": "a calculated one from the Materials Project"}, "ground_state": {"method": "r²SCAN", "program": "dft", "energy_above_hull_meV_per_atom": 35, "magnetic_order": "none"}, "notes_on_the_results": {"notes": ["The plasma frequency is 5.10 eV in the ab plane and 3.60 along c, with a root mean square of 4.65.", "The resistivity times λ is 17.7 × 10⁻¹⁶ Ω m² in the ab plane and 31.6 along c, with a harmonic mean of 20.7."]}, "run_times": {"this_property": ["r²SCAN single point with band energies, 2 runs (7 atoms, 338 k-points): 12 s (bands at 49 k-points) and 14 s (bands at 140 k-points) on 4 vCPUs (AMD EPYC).", "r²SCAN single point with band energies, 7 runs (7 atoms, 338 k-points): from 8 s (bands at 320 k-points) to 25 s (bands at 2,475 k-points) on 16 vCPUs (AMD EPYC), summing to 89 s.", "BoltzTraP2, band interpolation and Boltzmann transport, 5 runs (7 atoms, 4 bands): from 12 s (140 irreducible k-points) to 58 s (2,475 irreducible k-points) on 4 vCPUs (AMD EPYC), summing to 1.9 min.", "Together these used 33 vCPU-minutes."]}}